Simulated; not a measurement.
{"formula": "Ga4SnS7", "space_group": "Pc", "property": "point defect", "of": {"defect": "S on Sn's site"}, "method": {"name": "HSE06 supercell at one k-point, with the atoms held where r²SCAN left them after a search in PBEsol, and corrected for its size", "program": "VASP 6.6.1, with our DFT code for the band gap and the permittivities, and pydefect 0.10.1 for the correction"}, "notes": ["Charges from +2 to −2 were calculated, in a supercell of 48 atoms whose images lie 9.7 Å apart. There, at one mean-value k-point, away from Γ, VASP relaxed 20 defect structures with PBEsol, and then, with r²SCAN, the best at each charge that the defect held. A relaxation stops, often at its first step in the second functional, once it is predicted to gain under 4 meV more in the first or 8 meV in the second, and that gain is counted. One that runs out of steps may have up to 50 meV left. The size correction (after Kumagai and Oba) uses a static permittivity of 8 to 21 by axis.", "Only the nearest neighbours are listed, so longer bonds may be left out.", "The remaining notes are on the crystal's structure and ground state.", "The gap in r²SCAN is typically 20 to 30% too narrow, by our tests."], "caution": "Some of these results are doubtful; see the notes after them.", "structure": {"cell": {"a": 7.31, "b": 6.42, "c": 12.515, "beta": 106.36}, "sites": [["Ga", "2a", 0, 0.0605, 0], ["Ga", "2a", 0.2491, 0.4251, 0.508], ["Ga", "2a", 0.3703, 0.2469, 0.2424], ["Ga", "2a", 0.5044, 0.0726, 0.0022], ["Sn", "2a", 0.8489, 0.3677, 0.1984], ["S", "2a", 0.0916, 0.0642, 0.1915], ["S", "2a", 0.2163, 0.2435, 0.9294], ["S", "2a", 0.3629, 0.4198, 0.6924], ["S", "2a", 0.4771, 0.2628, 0.4367], ["S", "2a", 0.6029, 0.0608, 0.1935], ["S", "2a", 0.7325, 0.2586, 0.9565], ["S", "2a", 0.9626, 0.2702, 0.4358]], "relaxed_in": "r²SCAN", "starting_structure": "a measured one from the Crystallography Open Database"}, "values": {"host_band_gap_eV": 3.24, "stable_charges": [2, 1, 0, -2], "transition_levels": [{"charges": "+2/+1", "above_valence_band_eV": 0.08, "below_conduction_band_eV": 3.16}, {"charges": "+1/0", "above_valence_band_eV": 0.27, "below_conduction_band_eV": 2.97}, {"charges": "0/-2", "above_valence_band_eV": 1.68, "below_conduction_band_eV": 1.56}]}, "ground_state": {"method": "r²SCAN", "program": "our DFT code", "energy_above_hull_meV_per_atom": 0, "magnetic_order": "none"}, "notes_on_the_results": {"notes": ["VASP then ran HSE06 on five of the defect's structures and on the perfect cell, with the atoms held. Those are the states that were stable in r²SCAN or might become so, and the hybrid hasn't tested any other charge. The valence-band top is the perfect cell's highest level, moved by r²SCAN's step from its k-point to the true top, and the gap of 3.2 eV is HSE06's by our DFT code. These values leave out spin–orbit coupling, which hardly changes the ground state's gap.", "As the Fermi level rises through the gap, the defect's charge goes from +2 to +1, then 0, then −2. (+2/+1) lies 0.08 eV above the valence-band top and 3.16 eV below the conduction-band bottom. (+1/0) lies 0.27 eV above the valence-band top and 2.97 eV below the conduction-band bottom. (0/−2) lies 1.68 eV above the valence-band top and 1.56 eV below the conduction-band bottom. It takes more than one electron at once (negative U), and there the charge −1 lies 0.30 eV higher.", "Counting from the valence-band top, the study from r²SCAN's energies, in the same gap, has (+2/+1) at 0.02 eV; (+1/0) at 0.37 eV; (0/−2) at 1.59 eV.", "At a charge of +2, it has 4 S at 2.10 to 2.62 Å, where Sn had 4 S at 2.65 to 2.99 Å, and lies 0.8 Å off the site. At a charge of +1, with one unpaired electron and 80% of the atoms' spin on two S, it has 3 S at 2.09 to 2.92 Å, where Sn had 4 S at 2.65 to 2.99 Å (of which 1 S is now 3.22 Å away), and lies 0.6 Å off the site. At a charge of 0, it has 2 S at 2.06 to 2.12 Å, where Sn had 4 S at 2.65 to 2.99 Å (of which 2 S are now 3.45 to 3.88 Å away), and lies 1.3 Å off the site. At a charge of −2, it has 1 S at 2.06 Å and 1 Ga at 2.38 Å, where Sn had 4 S at 2.65 to 2.99 Å (of which 3 S are now 3.39 to 3.74 Å away), and lies 1.3 Å off the site, and one Ga atom has moved 0.8 Å towards the defect's site.", "At a charge of +2 at least one starting structure didn't settle, or rearranged the whole cell, and is left out. That near the valence-band top, and at so high a charge, (+2/+1) may not lie in the gap at all, given the error of the correction for the cell's size.", "The charge +1 is stable by only 0.10 eV, which is within this method's error, so it may not be stable at all. In the study in r²SCAN, the last hole at a charge of +2 and +1 is bound hardly more deeply, if at all, than one that traps itself in the perfect crystal, which gains perhaps 0.30 eV with its self-interaction avoided. So it may belong or pass to the host, and those charges may not be stable. HSE06 often makes so wide a gap too narrow, by a few tenths of an eV or, in the widest, by over 2 eV, so levels may lie further from one edge or both than is given, and one just inside the true gap may be missed."], "on_the_method": {"known_error": "This sort of defect wasn't checked systematically, but donors' levels deeper than 0.1 eV were 0.3 eV from measured ones on average, and anion vacancies' 0.5 eV."}}, "run_times": {"this_property": ["Our DFT code, r²SCAN single point (24 atoms, 24 k-points): 23 s on 4 vCPUs (AMD EPYC).", "Our DFT code, HSE06 single point with band energies (24 atoms, 24 k-points, bands at 2 k-points): 3.1 min on 32 vCPUs (AMD EPYC).", "Our DFT code, r²SCAN single point with band energies (24 atoms, 36 k-points, bands at 4 k-points): 13 s on 16 vCPUs (AMD EPYC).", "Our DFT code, r²SCAN DFPT Γ-point phonons, permittivity and Born charges with their ground state (24 atoms, 36 k-points, further k-points of its own for the field's response): 2.8 min on 16 vCPUs (AMD EPYC).", "pydefect, finite-size charge corrections, 23 runs: 2 to 4 s each on 4 vCPUs, summing to 55 s.", "Its runs, timed or not, include those on the perfect crystal, and the semilocal search for the defect's structures."]}}